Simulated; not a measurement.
{"formula": "Rb2OsCl4F2", "space_group": "I4/mmm", "property": "electric field gradients and quadrupole couplings", "method": {"name": "r²SCAN+rVV10", "program": "dft", "known_error": "These runs use the DFT code's usual PAW data, as the ground state did."}, "notes": ["The gradients are for atoms at rest. Vzz is the tensor's principal value of largest size. A coupling is the size of eQVzz/h, for the isotope's tabulated quadrupole moment Q (Stone, IAEA, INDC(NDS)-0833, 2021).", "Spin–orbit coupling is left out, which can move the gradients at and beside Os. In our tests it moved some heavy elements' by next to nothing, and Bi's in Bi₂Se₃ by over half.", "We haven't compared a gradient at Os with measurement, so the known error doesn't cover it.", "The gradients are those of the magnetic state, whose order, uneven filling of the orbitals or slight distortion can give a site a gradient or an asymmetry that the structure's symmetry forbids. Where it makes a site's atoms differ, the largest is given. An NQR line leaves out the hyperfine field of that order, which would split it.", "The gradient at Os depends on how its open d shell is filled, which spin–orbit coupling, left out here, can change. In our tests on four salts of Fe with nearly degenerate d orbitals, the splittings were mostly 1.6 to 3 times too large.", "The remaining notes are on the crystal's structure and ground state.", "Without a U, the gap in r²SCAN+rVV10 of a compound with moments on an open d shell can be several times too narrow.", "With spin–orbit coupling a gap in r²SCAN+rVV10 is usually too narrow, so it needn't be nearer the real one than the gap without.", "The magnetic orders were compared without spin–orbit coupling, which is strong on Os, and can change which is lowest.", "r²SCAN+rVV10 can choose the wrong magnetic order, or give one to a crystal that really has none."], "caution": "The crystal's structure or ground state is in some doubt; see the notes after the results.", "structure": {"cell": {"a": 6.951, "c": 9.116}, "sites": [["Rb", "4d", 0, 0.5, 0.25], ["Os", "2a", 0, 0, 0], ["Cl", "8h", 0.2396, 0.2396, 0], ["F", "4e", 0, 0, 0.2094]], "relaxed_in": "r²SCAN+rVV10", "starting_structure": "a calculated one, made by putting other elements into a structure from the Materials Project or the Crystallography Open Database and relaxing it with the learned potential PET-OMat"}, "values": {"sites": {"Rb": {"Vzz_1e21_V_per_m2": -2.02, "asymmetry": 0.0, "isotope": "87Rb", "quadrupole_coupling_size_MHz": 6.54, "highest_NQR_line_MHz": 3.27}, "Os": {"Vzz_1e21_V_per_m2": 23.2, "asymmetry": 0.0, "Vzz_axis": "along c (towards a neighbouring F)", "isotope": "189Os", "quadrupole_coupling_size_MHz": 482, "highest_NQR_line_MHz": 241}, "Cl": {"Vzz_1e21_V_per_m2": 17.3, "asymmetry": 0.32, "isotope": "35Cl", "quadrupole_coupling_size_MHz": 34.2, "highest_NQR_line_MHz": 17.4}, "F": {"Vzz_1e21_V_per_m2": 11.8, "asymmetry": 0.0}}}, "ground_state": {"method": "r²SCAN+rVV10", "program": "dft", "energy_above_hull_meV_per_atom": 7, "magnetic_order": "antiferromagnetic"}, "notes_on_the_results": {"notes": ["By Löwdin's projections in the DFT code, Os's d orbitals hold 6.11 electrons, and dxy + dx²−y² − (dxz + dyz)/2 − dz² is +0.88, with z along the axis of Vzz. These counts move charge from anions to cations, so they compare only between sites with like neighbours, and to about 0.03 electron. A positive imbalance makes Vzz more positive, but uneven p orbitals, which aren't counted, often outweigh it.", "The remaining notes are on the crystal's structure and ground state.", "By the formula's charges, its Os has four 5d electrons, and in an octahedron spin–orbit coupling usually leaves such an ion with no moment (J = 0). So the real crystal may well have no moments on Os, and no order of them. In our tests K₂OsBr₆ and Ba₂YIrO₆ kept their moments even with the coupling, though both are really non-magnetic (Warzanowski et al., doi:10.1103/PhysRevB.108.125120, 2023; and Hammerath et al., arXiv:1707.06027, 2017)."]}, "run_times": {"this_property": ["r²SCAN+rVV10 single point with electric field gradients (18 atoms, 96 k-points, spin-polarised): 56 s on 4 vCPUs (Intel Xeon).", "r²SCAN+rVV10 single point (18 atoms, 96 k-points, spin-polarised): 31 s on 16 vCPUs (AMD EPYC).", "Together these used 12 vCPU-minutes."]}}